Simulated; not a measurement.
{"material": "amorphous Si₅₅B₄₅ oxynitride with 50% N", "nominal_atomic_percent": {"B": 18.6, "N": 29.34, "O": 29.34, "Si": 22.73}, "how_its_cells_were_made": "The learned potential PET-MAD-S 1.6 cooled 6 melts of about 100 atoms (starting temperature 3900 to 4300 K) at 110 to 120 K/ps, with its pressure corrected to DFT's, to 45% of their starting temperature, and then to 300 K in a few ps. VASP, in r²SCAN+rVV10 without spin, then relaxed each glass's atoms and volume at 0 K. Springs kept the hot anions from pairing. So fast a quench leaves more disorder than a real glass has, and the composition may really crystallise or unmix.", "caution": "Some of these results are doubtful; see the notes after them.", "cell": "Number 6 of 6. One cell's values scatter about the glass's.", "atoms_in_the_cell": {"B": 19, "N": 29, "O": 29, "Si": 22}, "structure": {"method": "A learned potential's quench, last relaxed in r²SCAN+rVV10 by our DFT code.", "cubic_cell_side_angstrom": 10.543, "positions_angstrom": {"B": [[3.72, 7.45, 4.21], [9.82, 4.16, 1.07], [7.79, 2.72, 1.69], [2.51, 4.63, 5.46], [2.14, 1.22, 10.49], [4.32, 5.09, 10.12], [7.59, 0.71, 3.01], [5.38, 0.35, 7.25], [7.79, 8.81, 3.26], [0.95, 5.36, 9.9], [0.25, 5.72, 1.72], [8.32, 3.19, 9.83], [9.13, 8.1, 9.99], [6.8, 7.93, 0.35], [6.25, 4.52, 2.52], [8.94, 5.5, 5.72], [6.22, 2.46, 8.32], [9.74, 0.22, 7.43], [2.86, 2.31, 4.25]], "N": [[1.37, 5.29, 4.89], [1.98, 5.4, 9.12], [3.81, 7.49, 8.16], [5.79, 3.29, 7.1], [6.7, 3.35, 2.28], [8.73, 6.79, 6.39], [0.61, 6.98, 2.27], [1.23, 7.18, 7.2], [10.49, 8.55, 9.86], [1.5, 9.21, 2.88], [9.02, 1.15, 6.52], [0.02, 7.97, 4.86], [1.65, 0.18, 0.8], [6.92, 9.95, 2.95], [10.53, 5.27, 0.31], [3.25, 5.16, 6.6], [8.6, 4.11, 6.25], [3.51, 7.21, 2.8], [5.68, 1.12, 8.47], [3.53, 1.36, 10.18], [1.44, 2.37, 9.82], [5.78, 5.76, 2.83], [5.79, 8.17, 1.37], [1.95, 9.46, 8.72], [3.2, 3.32, 5.16], [2.48, 1.43, 3.38], [10.46, 4.47, 2.36], [9.94, 9.33, 7.21], [8.66, 3.41, 0.69]], "O": [[4.26, 5.98, 0.58], [8.11, 8.4, 0.36], [4.55, 9.51, 9.57], [4.01, 10.06, 2.33], [4.99, 7.47, 4.73], [3.33, 2.78, 7.86], [8.16, 9.4, 5.4], [5.88, 0.33, 0.69], [9.13, 8.99, 2.89], [8.82, 7.24, 8.97], [6.25, 0.43, 6.2], [2.37, 8.13, 0.51], [9.37, 3.19, 8.98], [4.26, 10.1, 7.13], [6.41, 7.6, 7.55], [7.05, 2.93, 9.32], [4.86, 5.38, 8.9], [7.44, 7.57, 3.78], [7.25, 5.3, 8.03], [10.28, 0.74, 8.58], [3.89, 3.84, 10.36], [6.46, 5.42, 5.42], [7.79, 1.27, 4.24], [10.38, 2.99, 4.69], [9.38, 5.51, 4.44], [2.69, 7.67, 5.06], [0.44, 2.83, 7.18], [8.08, 1.4, 1.93], [6.35, 7.12, 9.91]], "Si": [[3.57, 9.17, 8.3], [7.82, 6.79, 7.82], [5.34, 6.95, 8.63], [1.42, 9.3, 10.38], [4.95, 0.5, 9.93], [0.6, 8.53, 8.17], [0.16, 2.31, 8.71], [9.69, 2.76, 6.16], [2.6, 6.27, 7.82], [0.04, 4.47, 4.06], [0.04, 8.36, 3.22], [4.07, 3.61, 6.71], [2.1, 7.81, 2.07], [3.06, 2.82, 9.44], [1.27, 7.0, 5.48], [5.57, 9.8, 1.9], [9.31, 8.37, 5.92], [7.75, 0.43, 5.62], [6.98, 4.44, 6.67], [2.42, 0.05, 2.42], [4.84, 6.82, 1.81], [6.26, 6.58, 4.28]]}}, "density": {"method": "The volume that VASP's r²SCAN+rVV10 gave after the learned potential's quench.", "known_error": "It was 4% from the measured density (root mean square) in 45 oxide glasses and dense films.", "g_per_cm3": 2.4}, "thermal_conductivity": {"method": "Calculated by the harmonic theory of Allen and Feldman, in r²SCAN+rVV10 without spin, by our plane-wave PAW DFT code. That relaxed the cell's atoms again at its volume, to 0.003 eV/Å, and found its force constants by perturbation theory, at 500 eV and Γ. They were interpolated to 4×4×4 wavevectors, with the long-ranged forces of the Born charges. A mode's diffusivity sums its couplings to the others by the heat flux, and we gave that sum's delta function a Gaussian's standard deviation of 1.9 meV, which is four spacings of the lower half of the modes. The modes have Bose–Einstein statistics, and the structure is frozen at every temperature. Anharmonicity, the long free paths of sound waves, any electrons' heat and a film's interfaces are left out.", "known_error": "It usually reads low, and it failed its check on films. For about 55 bulk oxide glasses at room temperature, it gave a median 0.8 of the measured value, and 0.65 to 1.1 for eight in ten. About a quarter of those were measured as diffusivities, which we multiplied by our own heat capacities. For 19 oxide and nitride films the median was 0.8 too, but that range was 0.5 to 1.6, and it predicted the changes between one laboratory's films no better than assuming none. In–Zn and In–Ga–Zn oxides read 0.45 to 0.75, and no oxide of Hf or Zr could be checked. Other temperatures are nearly unchecked, and the cold values can be much lower still, as Si₃N₄'s was at 100 K.", "at_300_k_w_per_m_k": 0.995, "along_x_y_and_z_at_300_k_w_per_m_k": [1.06, 1.01, 0.916], "by_temperature_w_per_m_k": {"100 K": 0.383, "150 K": 0.599, "200 K": 0.767, "250 K": 0.896, "300 K": 0.995, "400 K": 1.14, "500 K": 1.23, "600 K": 1.29}}, "dielectric_response": {"method": "Perturbation theory in r²SCAN+rVV10 by our DFT code, on a shifted 2×2×2 mesh, with the ions' part from the harmonic modes at Γ. One soft mode can dominate that part in a cell.", "known_error": "These weren't themselves checked against measurements. In 356 oxide cells both constants were a median 2% above those of a method in VASP, whose static constant erred by about 25% against measured oxides. That one was 1.6 to 1.8 times too high for five of nine films with much La or Zr, and only 0.4 to 0.6 of the four highest measured constants, those of Nb₂O₅, SrTa₂O₆, LaLuO₃ and a bismuth borate.", "electronic_dielectric_constant": 2.95, "static_dielectric_constant": 5.35, "mean_born_charges_e": {"B": 2.15, "N": -2.12, "O": -1.79, "Si": 3.3}}, "notes_on_the_results": {"caution": ["In this cell, as last relaxed in r²SCAN+rVV10 by our DFT code, boron has only two neighbours within 2 Å at 3 of 19 sites. The learned potential's fast quench often leaves such atoms, which a real glass needn't have. In r²SCAN+rVV10, cells with them typically have a harmonic mode at 1,800 to 2,100 cm⁻¹, which cells without them lack."]}, "run_times": ["r²SCAN+rVV10 relaxation, perturbation theory with a field and Allen–Feldman sums in our DFT code (99 atoms): 334 s on 16 vCPUs (AMD EPYC)."]}